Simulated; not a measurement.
{"material": "amorphous Hf₀.₇In₀.₃O₁.₈₅ on 4H-SiC", "family": "amorphous insulators on GaN and silicon carbide", "design": {"channel": "4H-SiC", "host": "Hf", "guest": "In", "share": 0.3, "nitrogen": 0}, "what": "one periodic stack of amorphous Hf₀.₇In₀.₃O₁.₈₅ and 4H-SiC(0001), with two interfaces", "formula": "Hf24In10C120H24O75Si120", "method": "Quenched from the melt with the learned potential PET-MAD, and partly relaxed in r²SCAN with the channel's inner planes held. The barriers use this stack's line-up, HSE06 edges for the channel, and dielectric-dependent PBE0 edges for the vibrating glass. The channel is two mirrored halves, whose backs are capped with hydrogen and face each other across a gap.", "check_against_measurements": {"summary": "Barriers for holes were compared with 18 photoemission values from three groups, mostly of simple oxides on GaN. A change of insulator within one group's values was 0.63 eV off, against 1.03 eV for predicting no change, but among the metal oxides alone it was hardly better than predicting no change. Barriers for electrons failed the same check (1.6 eV off, no better than no change), and oxynitrides, the interface's own dipole and the other properties are unchecked.", "properties": {"barrier for holes": {"bar": "missed, with an error in a change of 0.63 eV, where 0.5 was allowed and predicting no change gives 1.03", "least_change_taken_as_resolved": "0.65 eV"}}, "failed": {"barrier for electrons": "an error in a change of 1.63 eV, against a bar of 0.50 and 1.60 for predicting no change"}}, "known_limit": "Against 12 measured cases on GaN and SiC, ten of this method's conduction edges were within about 0.8 eV, as often high as low. MgO's was about 3 eV too low, and that of an oxide of Al and Ti 1.5 eV too high. So a change in the barrier for electrons between insulators was no better than predicting none.", "caveats": ["By our own rule, a cell is partly crystallised if its cations' strongest Bragg peak is over half a perfect crystal's. Glassy ones have 0.15 to 0.4 of it, and some lie between.", "The hybrid's gaps of these glasses can miss those of real films by about 2 eV either way. Silica's is 9.9 eV against a measured 8.9 (Afanas'ev and Stesmans, 2000), and MgO's barriers on GaN are 2.3 eV for holes and 0.1 for electrons, against a measured 1.2 and 2.8 (Supardan and colleagues, 2019)."], "against_photoemission": "This very pair wasn't compared. In the check's HfO₂ on 4H-SiC, the insulator's conduction edge over the channel's valence edge is 0.23 eV above one group's measured value, and the barrier for holes is 0.57 eV above one group's measured value. This design may miss by another amount.", "quench_ps": 13.8, "partly_crystallised": false, "strongest_bragg_peak_of_the_cations": 0.233, "barriers_ev": {"electrons": -0.561, "holes": 2.3}, "r2scan_gap_at_one_k_point_ev": 2.34, "largest_force_left_ev_angstrom": 0.148, "structure_from_learned_potential": {"lattice_angstrom": [[9.228, 5.328, 0.0], [-9.228, 5.328, 0.0], [0.0, 0.0, 44.08]], "sites_fractional": [["Si", 0.0017, 0.4983, 0.6212], ["Si", 0.1682, 0.8346, 0.6207], ["Si", 0.9997, 0.0001, 0.6199], ["Si", 0.1675, 0.3316, 0.6217], ["Si", 0.3385, 0.6671, 0.6215], ["Si", 0.3322, 0.1661, 0.6221], ["Si", 0.5034, 0.5024, 0.6223], ["Si", 0.6687, 0.834, 0.6223], ["Si", 0.5008, 0.0001, 0.6219], ["Si", 0.674, 0.3382, 0.6229], ["Si", 0.8382, 0.6674, 0.6219], ["Si", 0.8346, 0.1672, 0.6227], ["C", 0.1704, 0.6669, 0.6081], ["C", 0.3348, 0.0016, 0.6073], ["C", 0.1681, 0.1665, 0.607], ["C", 0.3363, 0.5005, 0.6078], ["C", 0.5024, 0.8335, 0.6075], ["C", 0.5022, 0.3342, 0.6091], ["C", 0.6696, 0.6675, 0.6082], ["C", 0.8324, 0.9998, 0.6073], ["C", 0.6678, 0.1683, 0.6085], ["C", 0.8373, 0.5012, 0.607], ["C", 0.0019, 0.8337, 0.6068], ["C", 0.0014, 0.3327, 0.6074], ["Si", 0.1674, 0.6666, 0.5647], ["Si", 0.3336, 0.0006, 0.5646], ["Si", 0.167, 0.1667, 0.5644], ["Si", 0.3339, 0.5002, 0.5647], ["Si", 0.5005, 0.8333, 0.5646], ["Si", 0.5003, 0.3334, 0.5652], ["Si", 0.6671, 0.6668, 0.5649], ["Si", 0.8327, 0.9999, 0.5646], ["Si", 0.6669, 0.1672, 0.5652], ["Si", 0.8338, 0.4999, 0.5646], ["Si", 0.0002, 0.8332, 0.5643], ["Si", 0.9998, 0.3329, 0.5647], ["C", 0.1667, 0.5, 0.5504], ["C", 0.3333, 0.8333, 0.5504], ["C", 0.1667, 1.0, 0.5504], ["C", 0.3333, 0.3333, 0.5504], ["C", 0.5, 0.6667, 0.5504], ["C", 0.5, 0.1667, 0.5504], ["C", 0.6667, 0.5, 0.5504], ["C", 0.8333, 0.8333, 0.5504], ["C", 0.6667, 1.0, 0.5504], ["C", 0.8333, 0.3333, 0.5504], ["C", 0.0, 0.6667, 0.5504], ["C", 0.0, 0.1667, 0.5504], ["Si", 0.1667, 0.5, 0.5074], ["Si", 0.3333, 0.8333, 0.5074], ["Si", 0.1667, 1.0, 0.5074], ["Si", 0.3333, 0.3333, 0.5074], ["Si", 0.5, 0.6667, 0.5074], ["Si", 0.5, 0.1667, 0.5074], ["Si", 0.6667, 0.5, 0.5074], ["Si", 0.8333, 0.8333, 0.5074], ["Si", 0.6667, 1.0, 0.5074], ["Si", 0.8333, 0.3333, 0.5074], ["Si", 0.0, 0.6667, 0.5074], ["Si", 0.0, 0.1667, 0.5074], ["C", 0.1667, 0.6667, 0.4931], ["C", 0.3333, 0.0, 0.4931], ["C", 0.1667, 0.1667, 0.4931], ["C", 0.3333, 0.5, 0.4931], ["C", 0.5, 0.8333, 0.4931], ["C", 0.5, 0.3333, 0.4931], ["C", 0.6667, 0.6667, 0.4931], ["C", 0.8333, 0.0, 0.4931], ["C", 0.6667, 0.1667, 0.4931], ["C", 0.8333, 0.5, 0.4931], ["C", 0.0, 0.8333, 0.4931], ["C", 0.0, 0.3333, 0.4931], ["Si", 0.1667, 0.6667, 0.4503], ["Si", 0.3333, 0.0, 0.4503], ["Si", 0.1667, 0.1667, 0.4503], ["Si", 0.3333, 0.5, 0.4503], ["Si", 0.5, 0.8333, 0.4503], ["Si", 0.5, 0.3333, 0.4503], ["Si", 0.6667, 0.6667, 0.4503], ["Si", 0.8333, 0.0, 0.4503], ["Si", 0.6667, 0.1667, 0.4503], ["Si", 0.8333, 0.5, 0.4503], ["Si", 0.0, 0.8333, 0.4503], ["Si", 0.0, 0.3333, 0.4503], ["C", 1.0, 0.5, 0.4362], ["C", 0.1667, 0.8333, 0.4362], ["C", 0.0, 0.0, 0.4362], ["C", 0.1667, 0.3333, 0.4362], ["C", 0.3333, 0.6667, 0.4362], ["C", 0.3333, 0.1667, 0.4362], ["C", 0.5, 0.5, 0.4362], ["C", 0.6667, 0.8333, 0.4362], ["C", 0.5, 1.0, 0.4362], ["C", 0.6667, 0.3333, 0.4362], ["C", 0.8333, 0.6667, 0.4362], ["C", 0.8333, 0.1667, 0.4362], ["Si", 1.0, 0.5, 0.3932], ["Si", 0.1667, 0.8333, 0.3932], ["Si", 0.0, 0.0, 0.3932], ["Si", 0.1667, 0.3333, 0.3932], ["Si", 0.3333, 0.6667, 0.3932], ["Si", 0.3333, 0.1667, 0.3932], ["Si", 0.5, 0.5, 0.3932], ["Si", 0.6667, 0.8333, 0.3932], ["Si", 0.5, 1.0, 0.3932], ["Si", 0.6667, 0.3333, 0.3932], ["Si", 0.8333, 0.6667, 0.3932], ["Si", 0.8333, 0.1667, 0.3932], ["C", 0.1667, 0.6667, 0.3789], ["C", 0.3333, 0.0, 0.3789], ["C", 0.1667, 0.1667, 0.3789], ["C", 0.3333, 0.5, 0.3789], ["C", 0.5, 0.8333, 0.3789], ["C", 0.5, 0.3333, 0.3789], ["C", 0.6667, 0.6667, 0.3789], ["C", 0.8333, 0.0, 0.3789], ["C", 0.6667, 0.1667, 0.3789], ["C", 0.8333, 0.5, 0.3789], ["C", 0.0, 0.8333, 0.3789], ["C", 0.0, 0.3333, 0.3789], ["H", 0.1667, 0.6667, 0.3546], ["H", 0.3333, 0.0, 0.3546], ["H", 0.1667, 0.1667, 0.3546], ["H", 0.3333, 0.5, 0.3546], ["H", 0.5, 0.8333, 0.3546], ["H", 0.5, 0.3333, 0.3546], ["H", 0.6667, 0.6667, 0.3546], ["H", 0.8333, 0.0, 0.3546], ["H", 0.6667, 0.1667, 0.3546], ["H", 0.8333, 0.5, 0.3546], ["H", 0.0, 0.8333, 0.3546], ["H", 0.0, 0.3333, 0.3546], ["Si", 0.9941, 0.4962, 0.9999], ["Si", 0.1671, 0.8352, 0.0018], ["Si", 0.9956, 0.9947, 0.0026], ["Si", 0.1661, 0.3351, 0.9994], ["Si", 0.3272, 0.6624, 0.9991], ["Si", 0.3349, 0.1625, 0.9986], ["Si", 0.4972, 0.4968, 0.9979], ["Si", 0.6636, 0.8297, 0.9997], ["Si", 0.4998, 0.9944, 0.9999], ["Si", 0.6631, 0.3304, 0.9991], ["Si", 0.8351, 0.6654, 0.9986], ["Si", 0.8315, 0.1662, 0.9994], ["C", 0.1618, 0.6643, 0.0139], ["C", 0.3355, 0.9996, 0.0147], ["C", 0.1671, 0.1659, 0.0127], ["C", 0.3325, 0.4989, 0.0137], ["C", 0.4963, 0.828, 0.0141], ["C", 0.4974, 0.3307, 0.0133], ["C", 0.6664, 0.6635, 0.0127], ["C", 0.8299, 0.9984, 0.0145], ["C", 0.6644, 0.1645, 0.0136], ["C", 0.8295, 0.4972, 0.0137], ["C", 0.9984, 0.8302, 0.0154], ["C", 0.999, 0.3326, 0.0143], ["Si", 0.1658, 0.6659, 0.057], ["Si", 0.3342, 0.0005, 0.0573], ["Si", 0.1675, 0.1673, 0.0566], ["Si", 0.3334, 0.5, 0.0566], ["Si", 0.4992, 0.8322, 0.0569], ["Si", 0.4994, 0.3329, 0.0565], ["Si", 0.6666, 0.6658, 0.0563], ["Si", 0.8323, 0.9998, 0.0572], ["Si", 0.6662, 0.1664, 0.0567], ["Si", 0.8325, 0.4996, 0.0568], ["Si", 0.9993, 0.8322, 0.0577], ["Si", 1.0, 0.3334, 0.057], ["C", 0.1667, 0.5, 0.0713], ["C", 0.3333, 0.8333, 0.0713], ["C", 0.1667, 1.0, 0.0713], ["C", 0.3333, 0.3333, 0.0713], ["C", 0.5, 0.6667, 0.0713], ["C", 0.5, 0.1667, 0.0713], ["C", 0.6667, 0.5, 0.0713], ["C", 0.8333, 0.8333, 0.0713], ["C", 0.6667, 1.0, 0.0713], ["C", 0.8333, 0.3333, 0.0713], ["C", 0.0, 0.6667, 0.0713], ["C", 0.0, 0.1667, 0.0713], ["Si", 0.1667, 0.5, 0.1142], ["Si", 0.3333, 0.8333, 0.1142], ["Si", 0.1667, 1.0, 0.1142], ["Si", 0.3333, 0.3333, 0.1142], ["Si", 0.5, 0.6667, 0.1142], ["Si", 0.5, 0.1667, 0.1142], ["Si", 0.6667, 0.5, 0.1142], ["Si", 0.8333, 0.8333, 0.1142], ["Si", 0.6667, 1.0, 0.1142], ["Si", 0.8333, 0.3333, 0.1142], ["Si", 0.0, 0.6667, 0.1142], ["Si", 0.0, 0.1667, 0.1142], ["C", 0.1667, 0.6667, 0.1285], ["C", 0.3333, 0.0, 0.1285], ["C", 0.1667, 0.1667, 0.1285], ["C", 0.3333, 0.5, 0.1285], ["C", 0.5, 0.8333, 0.1285], ["C", 0.5, 0.3333, 0.1285], ["C", 0.6667, 0.6667, 0.1285], ["C", 0.8333, 0.0, 0.1285], ["C", 0.6667, 0.1667, 0.1285], ["C", 0.8333, 0.5, 0.1285], ["C", 0.0, 0.8333, 0.1285], ["C", 0.0, 0.3333, 0.1285], ["Si", 0.1667, 0.6667, 0.1714], ["Si", 0.3333, 0.0, 0.1714], ["Si", 0.1667, 0.1667, 0.1714], ["Si", 0.3333, 0.5, 0.1714], ["Si", 0.5, 0.8333, 0.1714], ["Si", 0.5, 0.3333, 0.1714], ["Si", 0.6667, 0.6667, 0.1714], ["Si", 0.8333, 0.0, 0.1714], ["Si", 0.6667, 0.1667, 0.1714], ["Si", 0.8333, 0.5, 0.1714], ["Si", 0.0, 0.8333, 0.1714], ["Si", 0.0, 0.3333, 0.1714], ["C", 1.0, 0.5, 0.1855], ["C", 0.1667, 0.8333, 0.1855], ["C", 0.0, 0.0, 0.1855], ["C", 0.1667, 0.3333, 0.1855], ["C", 0.3333, 0.6667, 0.1855], ["C", 0.3333, 0.1667, 0.1855], ["C", 0.5, 0.5, 0.1855], ["C", 0.6667, 0.8333, 0.1855], ["C", 0.5, 1.0, 0.1855], ["C", 0.6667, 0.3333, 0.1855], ["C", 0.8333, 0.6667, 0.1855], ["C", 0.8333, 0.1667, 0.1855], ["Si", 1.0, 0.5, 0.2285], ["Si", 0.1667, 0.8333, 0.2285], ["Si", 0.0, 0.0, 0.2285], ["Si", 0.1667, 0.3333, 0.2285], ["Si", 0.3333, 0.6667, 0.2285], ["Si", 0.3333, 0.1667, 0.2285], ["Si", 0.5, 0.5, 0.2285], ["Si", 0.6667, 0.8333, 0.2285], ["Si", 0.5, 1.0, 0.2285], ["Si", 0.6667, 0.3333, 0.2285], ["Si", 0.8333, 0.6667, 0.2285], ["Si", 0.8333, 0.1667, 0.2285], ["C", 0.1667, 0.6667, 0.2428], ["C", 0.3333, 0.0, 0.2428], ["C", 0.1667, 0.1667, 0.2428], ["C", 0.3333, 0.5, 0.2428], ["C", 0.5, 0.8333, 0.2428], ["C", 0.5, 0.3333, 0.2428], ["C", 0.6667, 0.6667, 0.2428], ["C", 0.8333, 0.0, 0.2428], ["C", 0.6667, 0.1667, 0.2428], ["C", 0.8333, 0.5, 0.2428], ["C", 0.0, 0.8333, 0.2428], ["C", 0.0, 0.3333, 0.2428], ["H", 0.1667, 0.6667, 0.2671], ["H", 0.3333, 0.0, 0.2671], ["H", 0.1667, 0.1667, 0.2671], ["H", 0.3333, 0.5, 0.2671], ["H", 0.5, 0.8333, 0.2671], ["H", 0.5, 0.3333, 0.2671], ["H", 0.6667, 0.6667, 0.2671], ["H", 0.8333, 0.0, 0.2671], ["H", 0.6667, 0.1667, 0.2671], ["H", 0.8333, 0.5, 0.2671], ["H", 0.0, 0.8333, 0.2671], ["H", 0.0, 0.3333, 0.2671], ["Hf", 0.2744, 0.6, 0.8116], ["O", 0.8511, 0.6658, 0.6585], ["O", 0.7961, 0.3313, 0.779], ["In", 0.8825, 0.1746, 0.8781], ["O", 0.0119, 0.1225, 0.8488], ["Hf", 0.8987, 0.2646, 0.7491], ["O", 0.1686, 0.7035, 0.8324], ["O", 0.1755, 0.8583, 0.9648], ["O", 0.176, 0.8266, 0.911], ["Hf", 0.5135, 0.6673, 0.6922], ["O", 0.6636, 0.3337, 0.9617], ["O", 0.8002, 0.8544, 0.7731], ["O", 0.2128, 0.4501, 0.8433], ["O", 0.6673, 0.4629, 0.9072], ["O", 0.0232, 0.9145, 0.8055], ["O", 0.7976, 0.0007, 0.9095], ["O", 0.538, 0.513, 0.8501], ["O", 0.7024, 0.0752, 0.8513], ["O", 0.1565, 0.6454, 0.7062], ["O", 0.5862, 0.6949, 0.8972], ["O", 0.6555, 0.5298, 0.7897], ["In", 0.8355, 0.016, 0.6867], ["O", 0.6884, 0.3607, 0.6599], ["O", 0.3022, 0.649, 0.9625], ["Hf", 0.2378, 0.3593, 0.753], ["O", 0.1584, 0.3406, 0.9616], ["O", 0.1595, 0.5423, 0.7725], ["O", 0.0036, 0.4983, 0.6587], ["O", 0.7374, 0.2485, 0.8978], ["O", 0.0725, 0.3275, 0.7234], ["Hf", 0.5922, 0.8781, 0.8274], ["In", 0.9881, 0.1418, 0.939], ["Hf", 0.7114, 0.6231, 0.8785], ["O", 0.9078, 0.6593, 0.7676], ["Hf", 0.5556, 0.1324, 0.8713], ["O", 0.3467, 0.1517, 0.9606], ["In", 0.1336, 0.988, 0.6876], ["O", 0.0385, 0.3102, 0.908], ["O", 0.0916, 0.0438, 0.9123], ["Hf", 0.0132, 0.8438, 0.9354], ["O", 0.6767, 0.7872, 0.7202], ["Hf", 0.6132, 0.9022, 0.7533], ["O", 0.4342, 0.7078, 0.8459], ["Hf", 0.1488, 0.5036, 0.933], ["O", 0.5083, 0.2575, 0.7814], ["O", 0.4578, 0.9904, 0.8307], ["Hf", 0.1869, 0.1315, 0.8717], ["O", 0.3513, 0.4442, 0.7918], ["Hf", 0.3851, 0.0985, 0.749], ["O", 0.0158, 0.7645, 0.7132], ["Hf", 0.3541, 0.9805, 0.9324], ["O", 0.4942, 0.9791, 0.9625], ["Hf", 0.4709, 0.3673, 0.8155], ["O", 0.5989, 0.2847, 0.84], ["O", 0.173, 0.3295, 0.6581], ["O", 0.4113, 0.1456, 0.901], ["O", 0.48, 0.774, 0.7886], ["Hf", 0.0634, 0.7133, 0.8721], ["Hf", 0.8293, 0.7135, 0.8065], ["O", 0.0296, 0.2151, 0.7777], ["Hf", 0.705, 0.4301, 0.7541], ["O", 0.9064, 0.7473, 0.8976], ["O", 0.8611, 0.6759, 0.9614], ["Hf", 0.9349, 0.0405, 0.8054], ["In", 0.1151, 0.6923, 0.7518], ["O", 0.3488, 0.6686, 0.6604], ["O", 0.3259, 0.1653, 0.6601], ["O", 0.7732, 0.0798, 0.7283], ["O", 0.1549, 0.9302, 0.8608], ["O", 0.9966, 0.5417, 0.9036], ["In", 0.1594, 0.4665, 0.6873], ["O", 0.1722, 0.8381, 0.658], ["O", 0.9824, 0.4873, 0.9619], ["O", 0.8668, 0.6378, 0.8456], ["O", 0.7544, 0.8307, 0.832], ["O", 0.7366, 0.0364, 0.7935], ["O", 0.986, 0.9789, 0.9656], ["O", 0.835, 0.1668, 0.6592], ["O", 0.5368, 0.0393, 0.7595], ["O", 0.8348, 0.1717, 0.9627], ["In", 0.453, 0.335, 0.9301], ["O", 0.7357, 0.5704, 0.7173], ["Hf", 0.368, 0.5307, 0.8741], ["O", 0.9712, 0.9803, 0.7156], ["O", 0.462, 0.8104, 0.7157], ["Hf", 0.6034, 0.8615, 0.9227], ["O", 0.4899, 0.9496, 0.903], ["O", 0.3103, 0.9905, 0.7094], ["O", 0.6569, 0.8283, 0.9629], ["O", 0.303, 0.1787, 0.8314], ["Hf", 0.3342, 0.8417, 0.6868], ["Hf", 0.9108, 0.572, 0.6907], ["O", 0.3641, 0.499, 0.7165], ["In", 0.2371, 0.9357, 0.8175], ["O", 0.5075, 0.5095, 0.6607], ["Hf", 0.8549, 0.782, 0.7351], ["O", 0.6647, 0.8294, 0.6601], ["O", 0.2414, 0.9037, 0.7708], ["O", 0.4886, 0.4893, 0.9612], ["O", 0.8713, 0.424, 0.7257], ["O", 0.3202, 0.3346, 0.8934], ["O", 0.2954, 0.6161, 0.9031], ["Hf", 0.8083, 0.4104, 0.9272], ["O", 0.5474, 0.283, 0.7248], ["In", 0.6271, 0.1647, 0.803], ["In", 0.5069, 0.3295, 0.683], ["O", 0.4845, 0.9806, 0.6585], ["O", 0.993, 0.9988, 0.6568], ["O", 0.2645, 0.1969, 0.7445]]}, "structure_after_r2scan": {"lattice_angstrom": [[9.228, 5.328, 0.0], [-9.228, 5.328, 0.0], [0.0, 0.0, 44.08]], "sites_fractional": [["Si", 0.0003, 0.4994, 0.6214], ["Si", 0.1671, 0.8357, 0.6208], ["Si", 0.9986, 0.001, 0.62], ["Si", 0.1669, 0.3328, 0.622], ["Si", 0.3374, 0.6687, 0.6216], ["Si", 0.3313, 0.1669, 0.622], ["Si", 0.5024, 0.5039, 0.6224], ["Si", 0.6681, 0.8352, 0.6222], ["Si", 0.5002, 0.0011, 0.6217], ["Si", 0.6723, 0.3383, 0.6229], ["Si", 0.8372, 0.6682, 0.6219], ["Si", 0.8343, 0.1688, 0.6227], ["C", 0.1693, 0.668, 0.6083], ["C", 0.3341, 0.0023, 0.6074], ["C", 0.167, 0.1674, 0.6071], ["C", 0.3353, 0.5017, 0.608], ["C", 0.5018, 0.8346, 0.6076], ["C", 0.5011, 0.3353, 0.6091], ["C", 0.6689, 0.6685, 0.6083], ["C", 0.8319, 0.001, 0.6074], ["C", 0.6672, 0.1689, 0.6084], ["C", 0.836, 0.5018, 0.6071], ["C", 0.0011, 0.8348, 0.6069], ["C", 0.0011, 0.3342, 0.6076], ["Si", 0.1672, 0.6667, 0.5648], ["Si", 0.3334, 0.0007, 0.5646], ["Si", 0.1668, 0.1668, 0.5645], ["Si", 0.3337, 0.5004, 0.5648], ["Si", 0.5004, 0.8334, 0.5647], ["Si", 0.5001, 0.3336, 0.5652], ["Si", 0.667, 0.667, 0.565], ["Si", 0.8325, 0.0, 0.5647], ["Si", 0.6668, 0.1672, 0.5652], ["Si", 0.8337, 0.4999, 0.5646], ["Si", 0.0001, 0.8334, 0.5644], ["Si", 0.9999, 0.3332, 0.5648], ["C", 0.1667, 0.5, 0.5504], ["C", 0.3333, 0.8333, 0.5504], ["C", 0.1667, 1.0, 0.5504], ["C", 0.3333, 0.3333, 0.5504], ["C", 0.5, 0.6667, 0.5504], ["C", 0.5, 0.1667, 0.5504], ["C", 0.6667, 0.5, 0.5504], ["C", 0.8333, 0.8333, 0.5504], ["C", 0.6667, 1.0, 0.5504], ["C", 0.8333, 0.3333, 0.5504], ["C", 0.0, 0.6667, 0.5504], ["C", 0.0, 0.1667, 0.5504], ["Si", 0.1667, 0.5, 0.5074], ["Si", 0.3333, 0.8333, 0.5074], ["Si", 0.1667, 1.0, 0.5074], ["Si", 0.3333, 0.3333, 0.5074], ["Si", 0.5, 0.6667, 0.5074], ["Si", 0.5, 0.1667, 0.5074], ["Si", 0.6667, 0.5, 0.5074], ["Si", 0.8333, 0.8333, 0.5074], ["Si", 0.6667, 1.0, 0.5074], ["Si", 0.8333, 0.3333, 0.5074], ["Si", 0.0, 0.6667, 0.5074], ["Si", 0.0, 0.1667, 0.5074], ["C", 0.1667, 0.6667, 0.4931], ["C", 0.3333, 0.0, 0.4931], ["C", 0.1667, 0.1667, 0.4931], ["C", 0.3333, 0.5, 0.4931], ["C", 0.5, 0.8333, 0.4931], ["C", 0.5, 0.3333, 0.4931], ["C", 0.6667, 0.6667, 0.4931], ["C", 0.8333, 0.0, 0.4931], ["C", 0.6667, 0.1667, 0.4931], ["C", 0.8333, 0.5, 0.4931], ["C", 0.0, 0.8333, 0.4931], ["C", 0.0, 0.3333, 0.4931], ["Si", 0.1667, 0.6667, 0.4503], ["Si", 0.3333, 0.0, 0.4503], ["Si", 0.1667, 0.1667, 0.4503], ["Si", 0.3333, 0.5, 0.4503], ["Si", 0.5, 0.8333, 0.4503], ["Si", 0.5, 0.3333, 0.4503], ["Si", 0.6667, 0.6667, 0.4503], ["Si", 0.8333, 0.0, 0.4503], ["Si", 0.6667, 0.1667, 0.4503], ["Si", 0.8333, 0.5, 0.4503], ["Si", 0.0, 0.8333, 0.4503], ["Si", 0.0, 0.3333, 0.4503], ["C", 1.0, 0.5, 0.4362], ["C", 0.1667, 0.8333, 0.4362], ["C", 0.0, 0.0, 0.4362], ["C", 0.1667, 0.3333, 0.4362], ["C", 0.3333, 0.6667, 0.4362], ["C", 0.3333, 0.1667, 0.4362], ["C", 0.5, 0.5, 0.4362], ["C", 0.6667, 0.8333, 0.4362], ["C", 0.5, 1.0, 0.4362], ["C", 0.6667, 0.3333, 0.4362], ["C", 0.8333, 0.6667, 0.4362], ["C", 0.8333, 0.1667, 0.4362], ["Si", 1.0, 0.5, 0.3932], ["Si", 0.1667, 0.8333, 0.3932], ["Si", 0.0, 0.0, 0.3932], ["Si", 0.1667, 0.3333, 0.3932], ["Si", 0.3333, 0.6667, 0.3932], ["Si", 0.3333, 0.1667, 0.3932], ["Si", 0.5, 0.5, 0.3932], ["Si", 0.6667, 0.8333, 0.3932], ["Si", 0.5, 1.0, 0.3932], ["Si", 0.6667, 0.3333, 0.3932], ["Si", 0.8333, 0.6667, 0.3932], ["Si", 0.8333, 0.1667, 0.3932], ["C", 0.1667, 0.6667, 0.3789], ["C", 0.3333, 0.0, 0.3789], ["C", 0.1667, 0.1667, 0.3789], ["C", 0.3333, 0.5, 0.3789], ["C", 0.5, 0.8333, 0.3789], ["C", 0.5, 0.3333, 0.3789], ["C", 0.6667, 0.6667, 0.3789], ["C", 0.8333, 0.0, 0.3789], ["C", 0.6667, 0.1667, 0.3789], ["C", 0.8333, 0.5, 0.3789], ["C", 0.0, 0.8333, 0.3789], ["C", 0.0, 0.3333, 0.3789], ["H", 0.1667, 0.6667, 0.3546], ["H", 0.3333, 0.0, 0.3546], ["H", 0.1667, 0.1667, 0.3546], ["H", 0.3333, 0.5, 0.3546], ["H", 0.5, 0.8333, 0.3546], ["H", 0.5, 0.3333, 0.3546], ["H", 0.6667, 0.6667, 0.3546], ["H", 0.8333, 0.0, 0.3546], ["H", 0.6667, 0.1667, 0.3546], ["H", 0.8333, 0.5, 0.3546], ["H", 0.0, 0.8333, 0.3546], ["H", 0.0, 0.3333, 0.3546], ["Si", 0.9943, 0.4965, 0.0002], ["Si", 0.1677, 0.8356, 0.0018], ["Si", 0.9952, 0.9949, 0.0027], ["Si", 0.1662, 0.3353, 0.9997], ["Si", 0.3274, 0.6622, 0.9995], ["Si", 0.3354, 0.1636, 0.9989], ["Si", 0.4973, 0.4975, 0.9984], ["Si", 0.6646, 0.8303, 0.9998], ["Si", 0.5, 0.994, 0.9997], ["Si", 0.664, 0.3312, 0.9992], ["Si", 0.8352, 0.6647, 0.9987], ["Si", 0.8314, 0.1648, 0.9998], ["C", 0.1623, 0.6649, 0.014], ["C", 0.3361, 0.9998, 0.0145], ["C", 0.167, 0.1658, 0.0127], ["C", 0.3325, 0.499, 0.014], ["C", 0.4969, 0.8282, 0.014], ["C", 0.4982, 0.3314, 0.0134], ["C", 0.6671, 0.664, 0.0127], ["C", 0.8302, 0.9979, 0.0149], ["C", 0.6642, 0.1644, 0.0133], ["C", 0.8299, 0.4974, 0.0139], ["C", 0.9987, 0.8304, 0.0151], ["C", 0.9989, 0.3326, 0.0143], ["Si", 0.1657, 0.6661, 0.057], ["Si", 0.3344, 0.0005, 0.0572], ["Si", 0.1674, 0.1672, 0.0567], ["Si", 0.3333, 0.4999, 0.0568], ["Si", 0.4993, 0.8321, 0.0569], ["Si", 0.4996, 0.3329, 0.0566], ["Si", 0.6668, 0.6659, 0.0563], ["Si", 0.8322, 0.9996, 0.0573], ["Si", 0.666, 0.1662, 0.0566], ["Si", 0.8325, 0.4996, 0.0569], ["Si", 0.9992, 0.8321, 0.0576], ["Si", 0.9999, 0.3333, 0.057], ["C", 0.1667, 0.5, 0.0713], ["C", 0.3333, 0.8333, 0.0713], ["C", 0.1667, 1.0, 0.0713], ["C", 0.3333, 0.3333, 0.0713], ["C", 0.5, 0.6667, 0.0713], ["C", 0.5, 0.1667, 0.0713], ["C", 0.6667, 0.5, 0.0713], ["C", 0.8333, 0.8333, 0.0713], ["C", 0.6667, 1.0, 0.0713], ["C", 0.8333, 0.3333, 0.0713], ["C", 0.0, 0.6667, 0.0713], ["C", 0.0, 0.1667, 0.0713], ["Si", 0.1667, 0.5, 0.1142], ["Si", 0.3333, 0.8333, 0.1142], ["Si", 0.1667, 1.0, 0.1142], ["Si", 0.3333, 0.3333, 0.1142], ["Si", 0.5, 0.6667, 0.1142], ["Si", 0.5, 0.1667, 0.1142], ["Si", 0.6667, 0.5, 0.1142], ["Si", 0.8333, 0.8333, 0.1142], ["Si", 0.6667, 1.0, 0.1142], ["Si", 0.8333, 0.3333, 0.1142], ["Si", 0.0, 0.6667, 0.1142], ["Si", 0.0, 0.1667, 0.1142], ["C", 0.1667, 0.6667, 0.1285], ["C", 0.3333, 0.0, 0.1285], ["C", 0.1667, 0.1667, 0.1285], ["C", 0.3333, 0.5, 0.1285], ["C", 0.5, 0.8333, 0.1285], ["C", 0.5, 0.3333, 0.1285], ["C", 0.6667, 0.6667, 0.1285], ["C", 0.8333, 0.0, 0.1285], ["C", 0.6667, 0.1667, 0.1285], ["C", 0.8333, 0.5, 0.1285], ["C", 0.0, 0.8333, 0.1285], ["C", 0.0, 0.3333, 0.1285], ["Si", 0.1667, 0.6667, 0.1714], ["Si", 0.3333, 0.0, 0.1714], ["Si", 0.1667, 0.1667, 0.1714], ["Si", 0.3333, 0.5, 0.1714], ["Si", 0.5, 0.8333, 0.1714], ["Si", 0.5, 0.3333, 0.1714], ["Si", 0.6667, 0.6667, 0.1714], ["Si", 0.8333, 0.0, 0.1714], ["Si", 0.6667, 0.1667, 0.1714], ["Si", 0.8333, 0.5, 0.1714], ["Si", 0.0, 0.8333, 0.1714], ["Si", 0.0, 0.3333, 0.1714], ["C", 1.0, 0.5, 0.1855], ["C", 0.1667, 0.8333, 0.1855], ["C", 0.0, 0.0, 0.1855], ["C", 0.1667, 0.3333, 0.1855], ["C", 0.3333, 0.6667, 0.1855], ["C", 0.3333, 0.1667, 0.1855], ["C", 0.5, 0.5, 0.1855], ["C", 0.6667, 0.8333, 0.1855], ["C", 0.5, 1.0, 0.1855], ["C", 0.6667, 0.3333, 0.1855], ["C", 0.8333, 0.6667, 0.1855], ["C", 0.8333, 0.1667, 0.1855], ["Si", 1.0, 0.5, 0.2285], ["Si", 0.1667, 0.8333, 0.2285], ["Si", 0.0, 0.0, 0.2285], ["Si", 0.1667, 0.3333, 0.2285], ["Si", 0.3333, 0.6667, 0.2285], ["Si", 0.3333, 0.1667, 0.2285], ["Si", 0.5, 0.5, 0.2285], ["Si", 0.6667, 0.8333, 0.2285], ["Si", 0.5, 1.0, 0.2285], ["Si", 0.6667, 0.3333, 0.2285], ["Si", 0.8333, 0.6667, 0.2285], ["Si", 0.8333, 0.1667, 0.2285], ["C", 0.1667, 0.6667, 0.2428], ["C", 0.3333, 0.0, 0.2428], ["C", 0.1667, 0.1667, 0.2428], ["C", 0.3333, 0.5, 0.2428], ["C", 0.5, 0.8333, 0.2428], ["C", 0.5, 0.3333, 0.2428], ["C", 0.6667, 0.6667, 0.2428], ["C", 0.8333, 0.0, 0.2428], ["C", 0.6667, 0.1667, 0.2428], ["C", 0.8333, 0.5, 0.2428], ["C", 0.0, 0.8333, 0.2428], ["C", 0.0, 0.3333, 0.2428], ["H", 0.1667, 0.6667, 0.2671], ["H", 0.3333, 0.0, 0.2671], ["H", 0.1667, 0.1667, 0.2671], ["H", 0.3333, 0.5, 0.2671], ["H", 0.5, 0.8333, 0.2671], ["H", 0.5, 0.3333, 0.2671], ["H", 0.6667, 0.6667, 0.2671], ["H", 0.8333, 0.0, 0.2671], ["H", 0.6667, 0.1667, 0.2671], ["H", 0.8333, 0.5, 0.2671], ["H", 0.0, 0.8333, 0.2671], ["H", 0.0, 0.3333, 0.2671], ["Hf", 0.2752, 0.6116, 0.8116], ["O", 0.8493, 0.6673, 0.6586], ["O", 0.7947, 0.3408, 0.7791], ["In", 0.8816, 0.1938, 0.8789], ["O", 0.0076, 0.1326, 0.8492], ["Hf", 0.8956, 0.2727, 0.7489], ["O", 0.1668, 0.714, 0.8321], ["O", 0.1767, 0.8602, 0.9646], ["O", 0.1789, 0.8389, 0.9104], ["Hf", 0.5134, 0.6723, 0.6922], ["O", 0.6671, 0.3388, 0.9617], ["O", 0.7983, 0.8646, 0.7735], ["O", 0.2113, 0.4621, 0.8434], ["O", 0.6601, 0.4824, 0.9073], ["O", 0.0208, 0.9266, 0.8057], ["O", 0.7981, 0.0144, 0.9093], ["O", 0.5361, 0.5238, 0.8507], ["O", 0.7029, 0.0906, 0.852], ["O", 0.1545, 0.6508, 0.7062], ["O", 0.5847, 0.7146, 0.8975], ["O", 0.654, 0.5409, 0.7898], ["In", 0.8338, 0.0204, 0.6866], ["O", 0.6841, 0.3587, 0.6599], ["O", 0.3021, 0.649, 0.963], ["Hf", 0.235, 0.3705, 0.7536], ["O", 0.1595, 0.3421, 0.9619], ["O", 0.1604, 0.5528, 0.7722], ["O", 0.0013, 0.5009, 0.659], ["O", 0.7404, 0.2741, 0.8984], ["O", 0.0701, 0.3359, 0.7235], ["Hf", 0.59, 0.8917, 0.8284], ["In", 0.9893, 0.146, 0.9391], ["Hf", 0.7096, 0.645, 0.8784], ["O", 0.9081, 0.6699, 0.7681], ["Hf", 0.5593, 0.1516, 0.8721], ["O", 0.3484, 0.1553, 0.9608], ["In", 0.1328, 0.992, 0.6874], ["O", 0.0447, 0.3178, 0.9081], ["O", 0.0922, 0.0497, 0.9126], ["Hf", 0.0153, 0.8482, 0.9361], ["O", 0.6755, 0.7949, 0.7206], ["Hf", 0.6103, 0.9102, 0.7534], ["O", 0.4314, 0.7192, 0.8461], ["Hf", 0.1473, 0.5079, 0.9338], ["O", 0.5074, 0.2675, 0.7818], ["O", 0.4576, 0.0043, 0.8314], ["Hf", 0.1823, 0.1415, 0.8719], ["O", 0.3504, 0.4573, 0.7922], ["Hf", 0.3835, 0.1086, 0.7493], ["O", 0.0171, 0.7745, 0.7139], ["Hf", 0.3557, 0.9897, 0.9323], ["O", 0.4943, 0.9771, 0.9619], ["Hf", 0.4703, 0.3796, 0.8158], ["O", 0.6002, 0.2998, 0.8399], ["O", 0.1726, 0.3313, 0.6586], ["O", 0.411, 0.1579, 0.9012], ["O", 0.4793, 0.786, 0.7893], ["Hf", 0.0622, 0.7229, 0.8723], ["Hf", 0.8276, 0.7247, 0.8067], ["O", 0.0271, 0.2276, 0.7781], ["Hf", 0.7045, 0.4407, 0.7542], ["O", 0.9044, 0.7494, 0.8989], ["O", 0.8621, 0.6711, 0.961], ["Hf", 0.9336, 0.0533, 0.8059], ["In", 0.1153, 0.7024, 0.7519], ["O", 0.3474, 0.6725, 0.6607], ["O", 0.3248, 0.1663, 0.66], ["O", 0.7722, 0.0861, 0.7286], ["O", 0.1499, 0.9398, 0.8609], ["O", 0.9994, 0.5534, 0.904], ["In", 0.1587, 0.4711, 0.6868], ["O", 0.1693, 0.8388, 0.6584], ["O", 0.9821, 0.4901, 0.9621], ["O", 0.8669, 0.6533, 0.8459], ["O", 0.7493, 0.8383, 0.8329], ["O", 0.7346, 0.0457, 0.7943], ["O", 0.984, 0.9792, 0.9655], ["O", 0.8353, 0.1709, 0.6592], ["O", 0.5362, 0.0494, 0.7597], ["O", 0.8318, 0.1627, 0.9633], ["In", 0.4464, 0.3425, 0.93], ["O", 0.7369, 0.5811, 0.7176], ["Hf", 0.3651, 0.543, 0.8744], ["O", 0.9715, 0.9888, 0.7159], ["O", 0.4602, 0.816, 0.7159], ["Hf", 0.6061, 0.8807, 0.9245], ["O", 0.4942, 0.9665, 0.9026], ["O", 0.312, 0.9988, 0.7097], ["O", 0.6612, 0.8314, 0.9629], ["O", 0.3016, 0.1917, 0.8319], ["Hf", 0.3341, 0.8484, 0.6868], ["Hf", 0.9147, 0.5817, 0.6908], ["O", 0.363, 0.5061, 0.7171], ["In", 0.2355, 0.9467, 0.818], ["O", 0.506, 0.513, 0.6609], ["Hf", 0.8546, 0.7926, 0.7355], ["O", 0.663, 0.8315, 0.6602], ["O", 0.2403, 0.9146, 0.7712], ["O", 0.4896, 0.4931, 0.9618], ["O", 0.8684, 0.432, 0.7258], ["O", 0.3169, 0.3447, 0.8931], ["O", 0.2908, 0.6247, 0.9034], ["Hf", 0.8074, 0.441, 0.9278], ["O", 0.545, 0.2937, 0.7251], ["In", 0.6262, 0.176, 0.8034], ["In", 0.5056, 0.332, 0.6824], ["O", 0.4836, 0.9836, 0.6585], ["O", 0.9901, 0.999, 0.657], ["O", 0.2633, 0.208, 0.7467]]}, "definitions": "The barrier for holes is the channel's valence edge less the insulator's, and that for electrons is the insulator's conduction edge less the channel's. By our own rule, the glass's valence edge passes over one filled level for every 20 anions, which in oxides usually puts it 0.2 to 0.7 eV under the highest, and with nitrogen can put it further. Its conduction edge passes over up to as many empty levels that are spread over fewer than ten atoms.", "run_times": ["r²SCAN and HSE06 on the channel's crystal (8 atoms): 8 s on 16 vCPUs (Intel Xeon).", "melt, quench and vibrations of the glass with PET-MAD, 6 runs (114 atoms): 968 to 2,428 s each on 4 vCPUs (AMD EPYC, Intel Xeon).", "r²SCAN relaxation of the glass in the DFT code, 6 runs (114 atoms): 215 to 693 s each on 16 vCPUs (AMD EPYC, Intel Xeon).", "levels of the glass in the DFT code, once with HSE06 and twice with dielectric-dependent PBE0, 6 runs (114 atoms): 600 to 2,078 s each on 16 vCPUs (AMD EPYC, Intel Xeon).", "melt and quench of the insulator on the channel with PET-MAD, 10 runs (277 atoms): 1,181 to 1,720 s each on 16 vCPUs (AMD EPYC).", "r²SCAN relaxation of the stack in the DFT code, 10 runs (373 atoms): 213 to 654 s each on 16 vCPUs (AMD EPYC, Intel Xeon)."]}